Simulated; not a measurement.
{"formula": "TiVCo2", "space_group": "P4/mmm", "property": "magnetic ground state among collinear orders", "method": {"name": "r²SCAN", "program": "dft", "known_error": "On metals of V to Ni other than oxides and halides in our tests, it told rightly whether a magnet has a net moment or is an antiferromagnet in 82 of 96, made strong magnets' net moments 14% too large on average, and gave moments to 13 of 22 that have no magnetic order. Its competing phases and elements may have used any of our builds. Put on one zero, their energies agreed within 0.13 meV per atom in nine of ten, but about one magnetic run in fifty ended in another state."}, "notes": ["The moments are spins alone, and a site's is that within a sphere whose radius is about 0.4 of its atom's shortest bond.", "The polarisation is averaged over about 0.1 eV.", "Moments that are too large can reverse the polarisation's sign, as they do in iron.", "r²SCAN puts the magnetic metals Cr, Fe and Co too low in energy beside many of their compounds, so one that has been made can seem unstable, most of all where that element is among its competing phases.", "In our tests r²SCAN made most magnetic metals' net moments too large, a few by over half. A weak moment can be several times too large, and even a large one may not be real."], "caution": "Some of these results are doubtful; see the notes after them.", "values": {"magnetic_order": "ferromagnetic", "kind_of_order_is_decided_in_this_method": true, "net_moment_μB_per_formula_unit": 3.07, "magnetisation_T": 0.7, "site_moments_μB": {"Ti": -0.32, "V": 0.87, "Co": 1.42}, "spin_polarisation_at_fermi_level_percent": 82, "list_of_orders": [{"order": "parallel spins", "energy_meV_per_magnetic_atom": 0}, {"order": "spins opposed in 1/4 of the Co–V pairs at 2.55 Å, 1/4 of the Co–Co pairs at 2.93 Å and half of the V–V pairs at 2.95 Å", "energy_meV_per_magnetic_atom": 49}, {"order": "spins opposed in 1/4 of the Co–V pairs at 2.55 Å, half of the Co–Co pairs at 2.93 Å and none of the V–V pairs at 2.95 Å", "energy_meV_per_magnetic_atom": 55}]}, "structure": {"cell": {"a": 4.148, "c": 2.951}, "sites": [["Ti", "1a", 0, 0, 0], ["V", "1c", 0.5, 0.5, 0], ["Co", "2e", 0, 0.5, 0.5]], "relaxed_in": "r²SCAN", "starting_structure": "a calculated one from the Alexandria database"}, "ground_state": {"method": "r²SCAN", "program": "dft", "energy_above_hull_meV_per_atom": 12}, "notes_on_the_results": {"notes": ["By their coarse meshes of k-points, the list's energies can be several meV off.", "The opposed moments on Ti are too small to count in the order's name, and over 0.5 μB they would make it ferrimagnetic.", "This is the lowest state found from 12 collinear starts. The list's distances and energies, per V or Co atom, are from rougher runs with fewer k-points, on the structure relaxed from parallel spins. With the two compared states relaxed and with the full k-points, the best other state of short period (spins opposed in 1/4 of the Co–V pairs at 2.55 Å, half of Co–Co at 2.93 Å and none of V–V at 2.95 Å) lies 45 meV per V or Co atom higher. An order that turns over less often, as with two layers up and two down, or unevenly, as with one spin in four, lies closer to parallel spins, at +37 meV per V or Co atom with the full k-points, but isn't counted as the best other state. The list leaves out further states, from +70 up."]}}